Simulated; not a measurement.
{"formula": "LaFe9Al4", "space_group": "I4/mcm", "property": "electric field gradients and quadrupole couplings", "method": {"name": "r²SCAN", "program": "dft", "known_error": "In our tests on 74 crystals, none a known magnet or with a U, 83 quadrupole couplings lay typically 10% from the measured ones, but small ones can be far off, and in four salts with nearly degenerate d orbitals Fe's Mössbauer splittings were mostly 1.6 to 3 times too large."}, "notes": ["The gradients are for atoms at rest. Vzz is the tensor's principal value of largest size. A coupling is the size of eQVzz/h, for the isotope's tabulated quadrupole moment Q (Stone, IAEA, INDC(NDS)-0833, 2021). A site's number counts its element's sites in the structure's order.", "At La, Fe1, Fe2 and Fe3, a coarser mesh of k-points may change the gradient by up to a quarter, or by 0.04 × 10²¹ V/m² where it is small.", "The gradients are those of the magnetic state, whose order, uneven filling of the orbitals or slight distortion can give a site a gradient or an asymmetry that the structure's symmetry forbids. Where it makes a site's atoms differ, the largest is given. An NQR line leaves out the hyperfine field of that order, which would split it.", "The remaining notes are on the crystal's structure and ground state.", "r²SCAN puts the magnetic metals Cr, Fe and Co too low in energy beside many of their compounds, so one that has been made can seem unstable, most of all where that element is among its competing phases.", "r²SCAN can give a metal moments that are too large, or that the real one lacks, and can choose the wrong order."], "values": {"sites": {"La": {"Vzz_1e21_V_per_m2": -7.13, "asymmetry": 0.0, "isotope": "139La", "quadrupole_coupling_size_MHz": 35.5, "highest_NQR_line_MHz": 7.61}, "Fe1": {"Vzz_1e21_V_per_m2": 6.93, "asymmetry": 0.38}, "Fe2": {"Vzz_1e21_V_per_m2": -2.4, "asymmetry": 0.34}, "Fe3": {"Vzz_1e21_V_per_m2": -6.02, "asymmetry": 0.16}, "Al": {"Vzz_1e21_V_per_m2": -1.79, "asymmetry": 0.09, "Vzz_axis": "at 31° to its shortest bond (to Fe)", "isotope": "27Al", "quadrupole_coupling_size_MHz": 6.33, "highest_NQR_line_MHz": 1.9}}}, "structure": {"cell": {"a": 8.283, "c": 11.811}, "sites": [["La", "4a", 0, 0, 0.25], ["Fe", "4d", 0, 0.5, 0], ["Fe", "16k", 0.0601, 0.206, 0], ["Fe", "16l", 0.1085, 0.6085, 0.3255], ["Al", "16l", 0.1832, 0.6832, 0.1221]], "relaxed_in": "r²SCAN", "starting_structure": "a calculated one from the Alexandria database"}, "ground_state": {"method": "r²SCAN", "program": "dft", "energy_above_hull_meV_per_atom": 55, "magnetic_order": "ferromagnetic"}, "notes_on_the_results": {"notes": ["Among the atoms of Al, Vzz lies along 4 different directions.", "By Löwdin's projections, Al's p orbital along the axis of Vzz holds 0.93 electrons, and the two across it 0.86 each on average. These counts move charge from anions to cations, so they compare only between sites with like neighbours, and to about 0.03 electron. In our tests an imbalance of under 0.2 electron followed the gradient poorly."]}, "run_times": {"this_property": ["r²SCAN single point with electric field gradients, 2 runs (28 atoms, spin-polarised): 46 s (5×5×5 k-mesh) and 74 s (245 k-points) on 16 vCPUs (Intel Xeon).", "r²SCAN single point (28 atoms, 6×6×6 k-mesh, spin-polarised): 1.9 min on 16 vCPUs (Intel Xeon).", "Together these used 62 vCPU-minutes."]}}